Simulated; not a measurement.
{"material": "amorphous Hf₅₃Sr₃₀Sc₁₇ oxide", "nominal_atomic_percent": {"Hf": 20.27, "O": 61.76, "Sc": 6.5, "Sr": 11.47}, "how_its_cells_were_made": "The learned potential PET-MAD-S 1.6 cooled 6 melts of about 99 atoms (starting temperature 4200 to 4400 K) at 93 to 97 K/ps, with its pressure corrected to DFT's, to 45% of their starting temperature, and then to 300 K in a few ps. VASP, in r²SCAN+rVV10 without spin, then relaxed each glass's atoms and volume at 0 K. Springs kept the hot anions from pairing. So fast a quench leaves more disorder than a real glass has, and the composition may really crystallise or unmix.", "cells": 6, "density": {"method": "The volume that VASP's r²SCAN+rVV10 gave after the learned potential's quench.", "known_error": "It was 4% from the measured density (root mean square) in 45 oxide glasses and dense films.", "g_per_cm3": 7.02}, "thermal_conductivity": {"method": "Calculated by the harmonic theory of Allen and Feldman, in r²SCAN+rVV10 without spin, by our plane-wave PAW DFT code. That relaxed each cell's atoms again at its volume, to 0.003 eV/Å, and found its force constants by perturbation theory, at 500 eV and Γ. They were interpolated to 4×4×4 wavevectors, with the long-ranged forces of the Born charges. A mode's diffusivity sums its couplings to the others by the heat flux, and we gave that sum's delta function a Gaussian's standard deviation of 0.99 to 1.1 meV, which is four spacings of the lower half of the modes. The modes have Bose–Einstein statistics, and the structure is frozen at every temperature. Anharmonicity, the long free paths of sound waves, any electrons' heat and a film's interfaces are left out.", "known_error": "It usually reads low, and it failed its check on films. For about 55 bulk oxide glasses at room temperature, it gave a median 0.8 of the measured value, and 0.65 to 1.1 for eight in ten. About a quarter of those were measured as diffusivities, which we multiplied by our own heat capacities. For 19 oxide and nitride films the median was 0.8 too, but that range was 0.5 to 1.6, and it predicted the changes between one laboratory's films no better than assuming none. In–Zn and In–Ga–Zn oxides read 0.45 to 0.75, and no oxide of Hf or Zr could be checked. Other temperatures are nearly unchecked, and the cold values can be much lower still, as Si₃N₄'s was at 100 K.", "numerical_tests": "In tests on three to fourteen oxide cells each, other k-points, a higher cutoff or HSE06 moved the value at 300 K by under 2%. Twice the atoms moved Al₂O₃'s by 2%, and SiO₂'s by −1 ± 8%. VASP's force constants, with our own sum, agreed within 3% in two cells.", "at_300_k_w_per_m_k": 0.72, "its_standard_error_over_the_cells": 0.009, "by_cell_at_300_k_w_per_m_k": {"1": 0.712, "2": 0.701, "3": 0.708, "4": 0.723, "5": 0.764, "6": 0.711}, "thermal_diffusivity_at_300_k_mm2_per_s": 0.309, "by_temperature_w_per_m_k": {"100 K": 0.381, "150 K": 0.512, "200 K": 0.607, "250 K": 0.673, "300 K": 0.72, "400 K": 0.777, "500 K": 0.808, "600 K": 0.826}}, "minimum_thermal_conductivity": {"method": "Cahill and Pohl's formula, for comparison, with the speeds of sound from Voigt's averages of VASP's r²SCAN+rVV10 elastic constants. For those a learned potential proposed how the ions follow a strain.", "known_error": "For about 75 oxides and nitrides, the value at 300 K was a median 1.0 times the measured one, and 0.7 to 1.6 for eight in ten. Such cells' Young's moduli average about a fifth under the measured ones, so the speeds are probably a tenth low.", "longitudinal_and_transverse_speeds_km_per_s": [4.73, 2.47], "at_300_k_w_per_m_k": 0.84, "at_high_temperature_w_per_m_k": 0.93}, "thermodynamics": {"method": "Our harmonic sums over the same r²SCAN+rVV10 modes of our DFT code, at constant volume.", "known_error": "They weren't checked against measurements. They leave out anharmonicity, expansion, the glass transition and the configurational entropy.", "heat_capacity_j_per_g_k": {"100 K": 0.149, "150 K": 0.217, "200 K": 0.268, "250 K": 0.305, "300 K": 0.332, "400 K": 0.365, "500 K": 0.383, "600 K": 0.394}, "vibrational_entropy_at_300_k_j_per_k_and_mole_of_atoms": 22.0, "zero_point_energy_mev_per_atom": 62.0}, "vibrations": {"method": "Our sums over the same harmonic r²SCAN+rVV10 modes and Allen–Feldman diffusivities of our DFT code, with the cells pooled. A participation ratio is 1 where all atoms share a mode's energy equally.", "known_error": "They weren't checked against measurements. In four cells of various glasses, VASP's wavenumbers agreed within about 5 cm⁻¹ (root mean square). So small a cell describes the lowest band poorly, and overstates a localised mode's participation ratio.", "columns": ["per cent of the modes", "their mean diffusivity in mm²/s", "per cent of the conductivity at 300 K", "their mean participation ratio at Γ", "per cent of the infrared intensity at Γ, by the Born charges of every cell"], "by_wavenumber_per_cm": {"0 to 50": [2.2, 0.75, 6.7, 0.21, 0.2], "50 to 100": [9.7, 0.446, 17.6, 0.25, 1.1], "100 to 150": [11.5, 0.356, 16.4, 0.27, 2.0], "150 to 200": [9.5, 0.297, 10.9, 0.32, 3.2], "200 to 250": [8.5, 0.238, 7.6, 0.37, 6.5], "250 to 300": [7.5, 0.243, 6.5, 0.34, 10.6], "300 to 350": [7.2, 0.262, 6.4, 0.32, 15.8], "350 to 400": [7.1, 0.275, 6.2, 0.31, 13.8], "400 to 450": [7.1, 0.273, 5.7, 0.33, 13.7], "450 to 500": [6.9, 0.268, 5.0, 0.29, 11.2], "500 to 550": [6.3, 0.262, 4.1, 0.27, 8.9], "550 to 600": [5.4, 0.248, 3.1, 0.26, 6.2], "600 to 650": [3.1, 0.22, 1.4, 0.23, 3.1], "650 to 700": [2.6, 0.259, 1.3, 0.22, 1.6], "700 to 750": [3.1, 0.183, 0.9, 0.18, 1.2], "750 to 800": [2.0, 0.095, 0.3, 0.11, 1.0], "800 to 850": [0.3, 0.019, 0.0, 0.03, 0.1]}}, "dielectric_response": {"method": "Perturbation theory in r²SCAN+rVV10 by our DFT code, on a shifted 2×2×2 mesh, with the ions' part from the harmonic modes at Γ. One soft mode can dominate that part in a cell, so these are medians over every cell.", "known_error": "These weren't themselves checked against measurements. In 356 oxide cells both constants were a median 2% above those of a method in VASP, whose static constant erred by about 25% against measured oxides. That one was 1.6 to 1.8 times too high for five of nine films with much La or Zr, and only 0.4 to 0.6 of the four highest measured constants, those of Nb₂O₅, SrTa₂O₆, LaLuO₃ and a bismuth borate.", "electronic_dielectric_constant": 3.89, "static_dielectric_constant": 17.1, "mean_born_charges_e": {"Hf": 4.73, "O": -2.41, "Sc": 3.64, "Sr": 2.57}}, "run_times": ["r²SCAN+rVV10 relaxation, perturbation theory with a field and Allen–Feldman sums in our DFT code, 6 runs (97 to 102 atoms): 690 to 946 s each on 16 vCPUs (AMD EPYC)."]}